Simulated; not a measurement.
{"formula": "MgMn3Br8", "space_group": "R-3m", "property": "a calculation that gave no result", "of": {"calculation": "magnetocrystalline anisotropy", "settings": {"functional": "r2SCAN", "self-consistent": false}}, "method": {"name": "magnetocrystalline anisotropy, for the crystal as relaxed in r²SCAN+U+rVV10 (U = 1.7 eV on Mn)", "program": "dft"}, "notes": ["The remaining notes are on the crystal's structure and ground state.", "In our tests on five chlorides and bromides, the gap in r²SCAN with a U was up to 1.5 eV too narrow.", "r²SCAN+U+rVV10 can choose the wrong magnetic order, or give one to a crystal that really has none."], "structure": {"cell": {"a": 7.707, "c": 18.805}, "sites": [["Mg", "3a", 0, 0, 0], ["Mn", "9e", 0.5, 0, 0], ["Br", "6c", 0, 0, 0.2526], ["Br", "18h", 0.1655, 0.8345, 0.0803]], "relaxed_in": "r²SCAN+U+rVV10 (U = 1.7 eV on Mn)", "starting_structure": "a calculated one from the Alexandria database"}, "ground_state": {"method": "r²SCAN+U+rVV10", "program": "dft", "energy_above_hull_meV_per_atom": 0, "magnetic_order": "antiferromagnetic"}, "notes_on_the_results": {"notes": ["The anisotropy is not settled, since the spins' response to spin–orbit coupling comes out unstable. An unstable response may be the method's fault, or the calculated collinear order may be no minimum."]}, "run_times": {"this_calculation": ["r²SCAN single point with force-theorem magnetic anisotropy, stopped by an error, 3 runs (24 atoms, 25 k-points, spin-polarised): 41 to 89 s each on 16 vCPUs, summing to 3.1 min."]}}